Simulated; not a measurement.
{"formula": "Zr2Ir9Zn", "space_group": "P4/mmm", "property": "magnetic ground state among collinear orders", "method": {"name": "r²SCAN", "program": "dft", "known_error": "On metals with no moment on V to Ni or in an f shell in our tests, it told rightly whether a magnet has a net moment or is an antiferromagnet in 4 of 7, gave moments to 7 of 18 that have no magnetic order, and made weak magnets' moments several times too large. Its competing phases and elements may have used any of our builds. Put on one zero, their energies agreed within 0.13 meV per atom in nine of ten, but about one magnetic run in fifty ended in another state."}, "notes": ["The moments are spins alone, and a site's is that within a sphere whose radius is about 0.4 of its atom's shortest bond.", "A label such as Ir1 counts that element's sites, in the structure's order.", "The values with spin–orbit coupling rest on a further run, with no atom moved and the spins started along c. All the others leave it out."], "caution": "Some of these results are doubtful; see the notes after them.", "structure": {"cell": {"a": 3.939, "c": 11.631}, "sites": [["Zr", "2g", 0, 0, 0.328], ["Ir", "1c", 0.5, 0.5, 0], ["Ir", "2e", 0, 0.5, 0.5], ["Ir", "2h", 0.5, 0.5, 0.3315], ["Ir", "4i", 0, 0.5, 0.1587], ["Zn", "1a", 0, 0, 0]], "relaxed_in": "r²SCAN", "starting_structure": "a calculated one from the Alexandria database"}, "values": {"magnetic_order": "antiferromagnetic", "kind_of_order_is_decided_in_this_method": false, "net_moment_μB_per_formula_unit": 0.0, "site_moments_μB": {"Ir1": [0.26, -0.26], "Ir4": [0.07, -0.07]}, "with_spin_orbit": {"sizes_of_spin_moments_μB": {"Ir": 0.0}}, "without_it_on_the_same_k_points": {"sizes_of_spin_moments_μB": {"Ir": {"from": 0.0, "to": 0.23}}}, "list_of_orders": [{"order": "the ground state's order (spins opposed in none of the Ir1–Ir1 pairs at 3.94 Å and all at 11.63 Å)", "energy_meV_per_magnetic_atom": -3.4}, {"order": "parallel spins", "energy_meV_per_magnetic_atom": 0}, {"order": "spins opposed in half of the Ir1–Ir1 pairs at 3.94 Å and all at 11.63 Å", "energy_meV_per_magnetic_atom": 3.2}, {"order": "no moments", "energy_meV_per_magnetic_atom": 7.8}]}, "ground_state": {"method": "r²SCAN", "program": "dft", "energy_above_hull_meV_per_atom": 61}, "notes_on_the_results": {"notes": ["By their coarse meshes of k-points, the list's energies can be several meV off.", "The magnetic order is undecided, since the lowest states are too close to rank with confidence. One of them has a net moment of 0.6 μB per formula unit, and the values are for another. Spins are parallel out to 11.14 Å, and opposed in all of the Ir1–Ir1 pairs at 11.63 Å and in none at 11.82 Å. The spins form alternating (001) layers, 11.6 Å apart. DFT often gives a metal weak moments that the real one lacks, so this one's may not be real.", "This is the lowest state found from seven collinear starts. The list's distances and energies, per magnetic atom, are from rougher runs with fewer k-points, on the structure relaxed from parallel spins. With the full k-points, and relaxed only where that promised a gain, this state lies 3.9 meV per magnetic atom below parallel spins. Relaxing this order promised next to no gain, so its structure is the one to which the parallel start relaxed. The atoms that count as magnetic here are 1/9 of the Ir.", "The moments vanish in a run with spin–orbit coupling, so the magnetic order that is given may exist only without it."]}}